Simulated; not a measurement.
{"formula": "Na2Ca3BiO6", "space_group": "C2/m", "property": "a calculation that gave no result", "of": {"calculation": "magnetocrystalline anisotropy", "settings": {"functional": "r2SCAN", "self-consistent": false}}, "method": {"name": "magnetocrystalline anisotropy, for the crystal as relaxed in r²SCAN", "program": "dft"}, "notes": ["The remaining notes are on the crystal's structure and ground state.", "Without a U, r²SCAN can turn an insulating oxide or halide with moments into a metal.", "r²SCAN can give a metal moments that are too large, or that the real one lacks, and can choose the wrong order."], "caution": "The crystal's structure or ground state is in some doubt; see the notes after the results.", "structure": {"cell": {"a": 5.891, "b": 10.172, "c": 5.788, "beta": 109.79}, "sites": [["Na", "4g", 0, 0.1659, 0], ["Ca", "2c", 0, 0, 0.5], ["Ca", "4h", 0, 0.3283, 0.5], ["Bi", "2b", 0, 0.5, 0], ["O", "4i", 0.2735, 0, 0.2524], ["O", "8j", 0.2425, 0.343, 0.2563]], "relaxed_in": "r²SCAN", "starting_structure": "a calculated one from the Alexandria database"}, "ground_state": {"method": "r²SCAN", "program": "dft", "energy_above_hull_meV_per_atom": 53, "magnetic_order": "ferromagnetic", "kind_of_order_is_decided_in_this_method": false}, "notes_on_the_results": {"notes": ["The anisotropy is not settled, since the spins' response to spin–orbit coupling could not be solved.", "The remaining notes are on the crystal's structure and ground state.", "The magnetic order is undecided, since a rougher run with opposed spins, which are slight within the atomic spheres, ended near or below parallel spins and wasn't followed up.", "By the formula's charges, its Bi has a partly filled s shell, so in the real crystal those ions may split into two valences, and have no moments. In our tests the lowest forms of BaBiO₃, SrBiO₃ and BiO₂ had two Bi sites and no moments."]}, "run_times": {"this_calculation": ["r²SCAN single point with force-theorem magnetic anisotropy, stopped by an error (12 atoms, 294 k-points, spin-polarised): 39 s on 16 vCPUs (Intel Xeon)."]}}